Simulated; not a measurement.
{"formula": "Sr5Ca3Te8", "space_group": "R-3m", "property": "lattice thermal conductivity", "of": {"temperature_K": 600}, "method": {"name": "the phonons' Boltzmann equation with three-phonon, four-phonon and isotope scattering, and wave-like tunnelling between branches, on forces from r²SCAN+rVV10", "program": "The DFT code, phono3py 4.13 and FourPhonon 1.3, with our own scripts for the force constants", "known_error": "In our test of r²SCAN near 300 K on 44 crystals that are bonded in three dimensions, it lay typically 13% above single crystals' measured values and 50% above polycrystals', and one in ten was off by a factor of 2."}, "notes": ["Sr and Ca are ordered here on sites with like surroundings, over which a real sample may mix them at random. The conductivity is the ordered model's. Scattering by disorder is left out, so the disordered alloy's may be several times lower, above all where it mixes unlike masses.", "The conductivity is a mean over directions, for the perfect lattice as it is at 0 K, whether or not that survives to this temperature.", "The force constants were fitted to the forces in 84 randomly displaced supercells, with Born charges found by perturbation theory with r²SCAN.", "The strongest bonds set the cubic forces' share, which says little of a loosely held atom.", "The carriers' medians are weighted by the heat that each mode carries, and that of the free path needn't be the product of the other two. These medians follow whichever modes still carry the heat, so more scattering can raise them.", "Branches are counted from the lowest at each wavevector.", "The phonons' mesh has 441 wavevectors, and a listed mode's share of the heat is that of all its equivalent wavevectors together. The modes nearest Γ also stand for the longer waves that the mesh misses, so their shares, and those of the lowest frequencies, depend on the mesh. The four-phonon rates are sampled at random, so the lifetime and share of a mode that is scattered mostly that way can be far off.", "Tunnelling between branches is in the conductivity, and is left out of the shares of the heat and of the medians.", "This cell is nearly made up of copies of a smaller one, whose branches it folds together, so tunnelling's share isn't settled. In our test, on structures that a learned potential relaxed and with its forces, practically pure MgO, Si and AlN in cells of 16 to 64 atoms got 11 to 25% less conductivity than in their own cells, and up to 22% of it counted as tunnelling, against under 1%.", "An element's sites are numbered in the order in which the structure lists them.", "Wavevectors q are in the reciprocal axes of the conventional cell.", "The values leave out spin–orbit coupling.", "The remaining notes are on the crystal's structure and ground state.", "The gap in r²SCAN+rVV10 is typically 20 to 30% too narrow, by our tests.", "With spin–orbit coupling a gap in r²SCAN+rVV10 is usually too narrow, so it needn't be nearer the real one than the gap without."], "structure": {"cell": {"a": 9.26, "c": 22.692}, "sites": [["Sr", "3a", 0, 0, 0], ["Sr", "3b", 0, 0, 0.5], ["Sr", "9d", 0.5, 0, 0.5], ["Ca", "9e", 0.5, 0, 0], ["Te", "6c", 0, 0, 0.2542], ["Te", "18h", 0.1638, 0.8362, 0.5862]], "relaxed_in": "r²SCAN+rVV10", "starting_structure": "a calculated one from the Alexandria database"}, "values": {"conductivity_W_per_m_K": 2.8, "conductivity_by_axis_W_per_m_K": {"a": 2.7, "b": 2.7, "c": 3.1}, "isotopically_pure_conductivity_W_per_m_K": 2.8, "conductivity_in_100_nm_grains_W_per_m_K": 2.2, "conductivity_by_axis_within_one_100_nm_grain_W_per_m_K": {"a": 2.2, "b": 2.2, "c": 2.3}, "frequency_below_which_heat_is_carried_in_100_nm_grains_cm-1": {"50%": 55, "90%": 93}, "percent_of_heat_by_the_lowest_three_branches_in_100_nm_grains": 44, "lattice_thermal_diffusivity_mm2_per_s": 2.4, "isochoric_heat_capacity_MJ_per_m3_K": 1.17, "heat_carriers": {"median_free_path_nm": 16, "median_speed_km_per_s": 1.8, "median_lifetime_ps": 8.3, "percent_of_heat_capacity_that_carries_half_the_heat": 3.8}, "frequency_below_which_heat_is_carried_cm-1": {"50%": 48, "90%": 90}, "percent_of_heat_by_frequency_cm-1": {"0 to 20": 15, "20 to 30": 11, "30 to 40": 12, "40 to 50": 14, "50 to 60": 16, "60 to 70": 10, "70 to 80": 6, "80 to 90": 6, "90 to 100": 6, "over 100": 4}, "percent_of_heat_by_branch": {"1": 26, "2": 14, "3": 14, "4": 5, "5": 6, "6": 3, "7 to 48": 31}, "modes_that_carry_the_most_heat": [{"branch": 2, "at": "q = (0, 1/7, 1/3)", "equivalent_wavevectors": 6, "frequency_cm-1": 15, "speed_km_per_s": 1.9, "lifetime_ps": 160, "percent_of_heat": 3.5}, {"branch": 1, "at": "q = (0, 1/7, 1/3)", "equivalent_wavevectors": 6, "frequency_cm-1": 15, "speed_km_per_s": 1.8, "lifetime_ps": 160, "percent_of_heat": 3.4}, {"branch": 1, "at": "q = (1/7, 1/7, 0)", "equivalent_wavevectors": 6, "frequency_cm-1": 20, "speed_km_per_s": 1.9, "lifetime_ps": 140, "percent_of_heat": 2.7}, {"branch": 3, "at": "q = (0, 0, 1/3)", "equivalent_wavevectors": 2, "frequency_cm-1": 18, "speed_km_per_s": 3.6, "lifetime_ps": 90, "percent_of_heat": 2.6}, {"branch": 1, "at": "q = (1/7, 2/7, 1/3)", "equivalent_wavevectors": 12, "frequency_cm-1": 30, "speed_km_per_s": 1.6, "lifetime_ps": 67, "percent_of_heat": 1.7}, {"branch": 1, "at": "q = (1/7, 0, 2/3)", "equivalent_wavevectors": 6, "frequency_cm-1": 22, "speed_km_per_s": 1.9, "lifetime_ps": 73, "percent_of_heat": 1.3}, {"branch": 3, "at": "q = (1/7, 0, 1/3)", "equivalent_wavevectors": 6, "frequency_cm-1": 29, "speed_km_per_s": 3.7, "lifetime_ps": 13, "percent_of_heat": 1.1}, {"branch": 3, "at": "q = (1/7, 0, 0)", "equivalent_wavevectors": 6, "frequency_cm-1": 23, "speed_km_per_s": 4.0, "lifetime_ps": 8.8, "percent_of_heat": 1.1}], "heat_capacity_weighted_anharmonic_linewidth_percent_of_frequency": 2.9, "that_linewidth_without_four_phonon_scattering_percent": 1.6, "cubic_forces_at_classical_thermal_displacements_percent_of_harmonic": 28, "four_phonon_percent_of_heat_carrying_phonons_scattering": 18, "tunnelling_percent_of_conductivity": null}, "ground_state": {"method": "r²SCAN+rVV10", "program": "dft", "energy_above_hull_meV_per_atom": 9, "magnetic_order": "none"}, "notes_on_the_results": {"notes": ["The conductivity would be 23% higher without four-phonon scattering, and 1% lower in the relaxation-time approximation.", "Our own correction for the longest sound waves, which phono3py's mesh samples poorly, gives 6% of the conductivity.", "The grains' walls are taken to scatter every phonon. The conductivity in grains includes 0.36 W/(m K) of tunnelling, which was calculated again with the walls' scattering added to the modes' widths. The values by axis within one grain include tunnelling.", "Tunnelling isn't calculated again for the mean values without four-phonon scattering and with one isotope of each element, but is held at 0.36 W/(m K).", "By the fitted force constants, the lowest optical mode at Γ is 51 cm⁻¹, with 62% of its kinetic energy on Te (31% on Te2 and 31% on Te1) and 34% on Sr (13% on Sr3 and 11% on Sr1); and the lowest mode of the waves that double the cell, at q = (0, 1/2, 1), is 39 cm⁻¹, with 62% of its kinetic energy on Te (62% on Te2) and 34% on Sr (12% on Sr1 and 12% on Sr2). Under 40 cm⁻¹ the fit can be off by tens of cm⁻¹, and can hide a weak instability. A mode can be low because its atoms are heavy, so these shares needn't show which atom is held most loosely.", "A separate calculation of its harmonic spectrum, by frozen waves, found no imaginary mode at its own wavevectors."]}, "run_times": {"this_property": ["Drawing of randomly displaced supercells: 1 s on 4 vCPUs (AMD EPYC).", "r²SCAN+rVV10 single point, 88 runs: from 11 s (48 atoms, 4 k-points) to 72 s (80 atoms, 9 k-points) on 16 vCPUs (AMD EPYC), summing to 32 min.", "r²SCAN DFPT permittivity and Born charges with their ground state (16 atoms, 3×3×3 k-mesh, further k-points of its own for the field's response): 48 s on 16 vCPUs (AMD EPYC).", "phono3py and FourPhonon, phonon Boltzmann transport with three-phonon scattering and randomly sampled four-phonon processes, after a fit of force constants to given forces (16 atoms, 441 three-phonon q-points): 4.8 min on 16 vCPUs (AMD EPYC).", "Together these used 10 vCPU-hours."]}}